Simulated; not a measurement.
{"formula": "Cs7Np3O6Cl12", "space_group": "I-43d", "property": "magnetic ground state among collinear orders", "method": {"name": "r²SCAN+U (U = 1 eV on Np)", "program": "dft", "known_error": "Our tests don't give its error for the magnetic order of a compound of Np or Pu, and it can choose the wrong order, or give one to a crystal that really has none."}, "notes": ["The moments are spins alone, and a site's is that within a sphere whose radius is about 0.4 of its atom's shortest bond.", "The polarisation is averaged over about 0.1 eV.", "The moments on neptunium are the spins alone, without the orbital moment, which opposes the spin and is usually as large or larger. The real moments on neptunium, and their order, may be quite different, or they may vanish."], "caution": "Some of these results are doubtful; see the notes after them.", "values": {"magnetic_order": "ferromagnetic", "kind_of_order_is_decided_in_this_method": false, "net_moment_μB_per_formula_unit": 4.0, "magnetisation_T": 0.054, "site_moments_μB": {"Np": 1.07, "O": -0.06}, "spin_polarisation_at_fermi_level_percent": 100, "whole_band_gap_of_the_insulating_spin_eV": 3.27, "list_of_orders": [{"order": "parallel spins", "energy_meV_per_magnetic_atom": 0}, {"order": "spins opposed in 1/3 of the Np–Np pairs at 7.08 Å", "energy_meV_per_magnetic_atom": 0.5}, {"order": "spins opposed in half of the Np–Np pairs at 7.08 Å", "energy_meV_per_magnetic_atom": 0.7}, {"order": "spins opposed in 2/3 of the Np–Np pairs at 7.08 Å", "energy_meV_per_magnetic_atom": 0.9}]}, "structure": {"cell": {"a": 15.129}, "sites": [["Cs", "12a", 0.375, 0, 0.25], ["Cs", "16c", 0.1019, 0.1019, 0.1019], ["Np", "12b", 0.875, 0, 0.25], ["O", "24d", 0.7577, 0, 0.25], ["Cl", "48e", 0.0607, 0.4179, 0.8697]], "relaxed_in": "r²SCAN+U (U = 1 eV on Np)", "starting_structure": "a calculated one from the Materials Project"}, "ground_state": {"method": "r²SCAN+U", "program": "dft", "energy_above_hull_meV_per_atom": 0}, "notes_on_the_results": {"notes": ["By their coarse meshes of k-points, the list's energies can be several meV off.", "The magnetic order is undecided, since the lowest states are too close to rank with confidence. The values are for one of them. The spins lie 7.1 Å or more apart and hardly couple, so they would be paramagnetic at all but the lowest temperatures.", "This is the lowest state found from five collinear starts. The list's distances and energies, per Np, are from rougher runs with fewer k-points, on the structure relaxed from parallel spins. The list leaves out the state without moments, which lies at +849.", "The electrons with a U may settle in several states, and this is the lowest that a search found in this cell. The orbitals with a U have less symmetry than the starting structure, and the atoms were free to follow. A run that starts from free atoms' orbitals, with high parallel spins, ends instead in another metallic state. That lies 17 meV per atom above the lowest state that a search of the orbitals finds, with both on a starting guess that a learned potential had relaxed and DFT hadn't.", "The ground state's Fermi level lies less than 0.1 eV above a gap of about 1.4 eV, with 2 electrons between them for every 56 atoms, and less than 0.1 eV below a gap of about 1.2 eV, with 4 holes between them for every 56 atoms. It is a half-metal, with its gap in the minority spin.", "A further run with spin–orbit coupling didn't finish.", "The crystal comes out as a metal with its U, which suits insulators: a U favours moments, and an order of charges or orbitals that would open a gap can be missed."]}}